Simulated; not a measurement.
{"formula": "K2ThBr8", "space_group": "C2/m", "property": "effective masses", "method": {"name": "r²SCAN+rVV10 without spin–orbit coupling or phonons, as the bare bands' conductivity masses, averaged over each edge's carriers at 300 K", "program": "The DFT code and BoltzTraP2 26.3.1"}, "notes": ["A carrier's mass is the harmonic mean over directions.", "The distance to the next band is the least at one k-point, among the states within 0.1 eV of the edge.", "A density-of-states mass gives the effective density of states at 300 K, and can lie under the conductivity mass where a band isn't parabolic.", "Values are capped at 50 mₑ. A heavier mass is only rough, and the interpolation's noise can make it far too light.", "In reality an actinide's 5f bands are much changed by spin–orbit coupling and by correlation, which are left out, so the figures for any edge that is made of them are only a rough guide.", "Coordinates of k are in the reciprocal axes of the conventional cell.", "The remaining notes are on the crystal's structure and ground state.", "The gap of a halide in r²SCAN+rVV10 is typically 25 to 35% too narrow, by our tests."], "caution": "Some of these results are doubtful; see the notes after them.", "structure": {"cell": {"a": 11.251, "b": 11.083, "c": 8.135, "beta": 122.88}, "sites": [["K", "4i", 0.2062, 0, 0.6231], ["Th", "2a", 0, 0, 0], ["Br", "4i", 0.296, 0, 0.3012], ["Br", "4i", 0.4419, 0, 0.0881], ["Br", "8j", 0.0334, 0.1724, 0.7692]], "relaxed_in": "r²SCAN+rVV10", "starting_structure": "a calculated one from the Alexandria database"}, "values": {"electron_mass_mₑ": 16, "electron_masses_by_direction_mₑ": {"at 11° from a": 6.8, "at 11° from the normal to the ab plane": 27, "along b": "over 50"}, "electron_mass_within_layers_mₑ": 11, "electron_density_of_states_mass_mₑ": 14, "effective_density_of_conduction_states_at_300_K_per_cm3": 1.3e+21, "conduction_bottom_at": "zone-boundary point k = (0.5, 0.5, −0.5)", "distance_to_the_next_conduction_band_eV": 1.61, "hole_mass_mₑ": 1.8, "hole_masses_by_direction_mₑ": {"along b": 0.78, "at 10° from c": 3.6, "at 10° from the normal to the bc plane": 14}, "hole_mass_within_layers_mₑ": 5.7, "hole_density_of_states_mass_mₑ": 3.0, "effective_density_of_valence_states_at_300_K_per_cm3": 1.3e+20, "valence_top_at": "zone-boundary point k = (0, 1, 0)", "distance_to_the_next_valence_band_eV": 0.44}, "ground_state": {"method": "r²SCAN+rVV10", "program": "dft", "energy_above_hull_meV_per_atom": 70, "magnetic_order": "none"}, "notes_on_the_results": {"notes": ["Electrons, whose edge lies at the zone-boundary point k = (0.5, 0.5, −0.5): 6.78 mₑ at 11° from a, 27.2 at 11° from the normal to the ab plane and 570 along b, with a harmonic mean of 16.1. Within the layers the mass runs from 6.78 mₑ at 11° from a to 27.2 at 11° from the normal to the ab plane, with a harmonic mean of 10.9. Their density-of-states mass, with all bands and valleys, is 13.9 mₑ. At the edge's own wavevector, the next band lies 1.70 eV higher. Among the states within 0.1 eV of the edge, that vertical distance falls to about 1.61 eV."], "on_the_method": {"known_error": "We have no test on bands as narrow as its electrons', whose masses depend strongly on the functional, and whose real carriers often hop as small polarons."}}, "run_times": {"this_property": ["r²SCAN+rVV10 single point with band energies, 5 runs (11 atoms, 24 k-points): from 8 s (bands at 254 k-points) to 25 s (bands at 320 k-points) on 16 vCPUs (Intel Xeon), summing to 76 s.", "r²SCAN+rVV10 single point with band energies (11 atoms, 24 k-points, bands at 1 k-point): 7 s on 4 vCPUs (Intel Xeon).", "BoltzTraP2, band interpolation and Boltzmann transport (11 atoms, 2 bands, 520 irreducible k-points): 3 s on 4 vCPUs (AMD EPYC).", "Together these used 21 vCPU-minutes."]}}